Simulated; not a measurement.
{"formula": "CaYbInSe4", "space_group": "Pnma", "property": "a calculation that gave no result", "of": {"calculation": "small strains"}, "method": {"name": "small strains, for the crystal as relaxed in r²SCAN+rVV10", "program": "The DFT code for the ground state"}, "notes": ["The remaining notes are on the crystal's structure and ground state.", "r²SCAN binds trivalent Yb too weakly, by about 0.6 eV for each Yb atom beyond its usual error, and divalent YbCl₂ by 0.4, in our tests against measurement. It also puts Yb's filled 4f levels too high, which narrows the gap of a compound of divalent Yb or closes it.", "The ground state's band edges weren't searched for again with spin–orbit coupling, so its gap with that may be too wide. The ground state's two gaps alone don't show whether spin–orbit coupling has inverted the bands.", "Beside the open 4f shell of trivalent Ce, Eu or Yb, the gap in r²SCAN+rVV10 usually opens at the 4f levels, and was 4 to 8 times too narrow in our tests on five oxides.", "r²SCAN+rVV10 can choose the wrong magnetic order, or give one to a crystal that really has none."], "structure": {"cell": {"a": 14.218, "b": 8.276, "c": 6.855}, "sites": [["Ca", "4c", 0.2325, 0.25, 0.4937], ["Yb", "4a", 0, 0, 0], ["In", "4c", 0.4091, 0.25, 0.9091], ["Se", "4c", 0.0742, 0.25, 0.7621], ["Se", "4c", 0.413, 0.25, 0.2805], ["Se", "8d", 0.1656, 0.5056, 0.232]], "relaxed_in": "r²SCAN+rVV10", "starting_structure": "a calculated one from the Materials Project"}, "ground_state": {"method": "r²SCAN+rVV10", "program": "dft", "energy_above_hull_meV_per_atom": 43, "magnetic_order": "antiferromagnetic"}, "notes_on_the_results": {"notes": ["A strained cell's calculation didn't finish."]}, "run_times": {"this_calculation": ["r²SCAN+rVV10 relaxation in a fixed cell for the elastic constants, with its SCF unconverged, 2 runs (56 atoms, 100 k-points, spin-polarised): 89 min to 3.5 h each on 32 vCPUs (Intel Xeon).", "r²SCAN+rVV10 relaxation in a fixed cell for the elastic constants, 2 runs (56 atoms, 100 k-points, spin-polarised): 4.3 h (6 steps) and 4.5 h (7 steps) on 32 vCPUs (Intel Xeon).", "r²SCAN+rVV10 relaxation in a fixed cell for the elastic constants, unfinished (56 atoms, 100 k-points, spin-polarised): 10 h on 32 vCPUs (Intel Xeon).", "Together these used 776 vCPU-hours."]}}